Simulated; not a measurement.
{"material": "amorphous Al₇₀B₂₅Zr₅ oxynitride with 23% N", "nominal_atomic_percent": {"Al": 29.56, "B": 10.56, "N": 13.29, "O": 44.48, "Zr": 2.11}, "how_its_cells_were_made": "The learned potential PET-MAD-S 1.6 cooled 6 melts of about 98 atoms (starting temperature 3200 to 4000 K) at 89 to 110 K/ps, with its pressure corrected to DFT's, to 45% of their starting temperature, and then to 300 K in a few ps. VASP, in r²SCAN+rVV10 without spin, then relaxed each glass's atoms and volume at 0 K. Springs kept the hot anions from pairing. So fast a quench leaves more disorder than a real glass has, and the composition may really crystallise or unmix.", "caution": "Some of these results are doubtful; see the notes after them.", "cell": "Number 6 of 6. One cell's values scatter about the glass's.", "atoms_in_the_cell": {"Al": 29, "B": 10, "N": 13, "O": 43, "Zr": 2}, "structure": {"method": "A learned potential's quench, last relaxed in r²SCAN+rVV10 by our DFT code.", "cubic_cell_side_angstrom": 10.125, "positions_angstrom": {"Al": [[4.25, 9.81, 5.01], [0.96, 4.01, 9.52], [6.7, 7.88, 4.41], [7.91, 6.58, 2.35], [2.13, 1.82, 4.67], [0.58, 6.2, 7.26], [6.4, 9.47, 9.74], [1.66, 6.85, 2.42], [9.44, 0.7, 5.11], [0.32, 3.02, 6.86], [4.07, 3.65, 0.54], [4.73, 6.61, 2.0], [8.29, 3.64, 2.86], [1.32, 3.89, 2.18], [5.89, 2.06, 9.23], [3.14, 8.54, 0.94], [6.9, 0.66, 3.77], [8.24, 5.72, 5.26], [1.68, 8.65, 5.04], [2.47, 4.68, 5.42], [9.11, 0.78, 9.73], [0.45, 6.78, 10.06], [0.47, 1.44, 2.26], [6.63, 0.08, 6.62], [9.43, 8.62, 3.66], [5.39, 5.31, 6.17], [7.48, 2.97, 5.81], [4.74, 6.86, 8.91], [0.19, 9.37, 7.39]], "B": [[8.65, 8.62, 0.87], [8.24, 3.59, 8.53], [8.58, 4.96, 0.34], [6.83, 2.09, 1.3], [4.54, 2.53, 5.84], [3.15, 7.26, 6.43], [4.72, 0.09, 2.06], [3.38, 4.83, 2.95], [5.89, 4.66, 8.7], [2.93, 8.91, 8.27]], "N": [[8.17, 4.08, 4.59], [4.38, 4.78, 2.1], [9.16, 3.91, 9.57], [8.24, 9.25, 9.9], [2.22, 3.3, 0.58], [6.77, 3.59, 8.68], [3.27, 3.01, 5.49], [9.1, 7.9, 1.85], [2.2, 5.01, 3.57], [7.62, 1.21, 5.42], [10.1, 9.22, 5.58], [3.52, 7.7, 7.81], [7.92, 4.92, 1.6]], "O": [[5.82, 9.06, 5.46], [1.97, 9.73, 7.66], [1.54, 7.86, 0.79], [4.89, 1.19, 6.0], [9.65, 0.72, 8.1], [6.19, 0.52, 8.39], [1.3, 2.73, 8.28], [5.13, 0.35, 3.39], [0.02, 7.81, 8.35], [5.66, 3.5, 6.01], [7.25, 2.06, 2.62], [0.5, 0.93, 0.56], [8.79, 6.25, 9.87], [6.2, 7.87, 9.09], [9.83, 3.06, 2.26], [7.79, 8.92, 7.08], [7.62, 1.64, 0.26], [1.18, 5.63, 8.85], [1.69, 7.1, 6.22], [3.41, 0.0, 1.76], [3.45, 8.19, 5.37], [9.75, 0.38, 3.33], [8.93, 6.1, 6.83], [3.28, 9.51, 9.49], [4.75, 4.88, 9.44], [4.33, 7.27, 0.43], [0.51, 1.98, 5.49], [5.62, 2.58, 0.91], [4.1, 2.24, 9.2], [0.97, 4.6, 6.36], [8.67, 3.2, 7.24], [2.56, 0.16, 4.7], [3.33, 7.49, 2.58], [8.49, 6.97, 4.07], [6.22, 7.13, 2.77], [6.51, 6.35, 5.38], [3.72, 5.8, 6.09], [0.83, 5.55, 1.42], [0.96, 7.89, 3.61], [1.86, 2.24, 3.01], [7.65, 9.22, 3.69], [5.72, 9.97, 1.15], [6.01, 5.77, 7.81]], "Zr": [[2.31, 1.38, 9.47], [8.01, 7.42, 8.2]]}}, "density": {"method": "The volume that VASP's r²SCAN+rVV10 gave after the learned potential's quench.", "known_error": "It was 4% from the measured density (root mean square) in 45 oxide glasses and dense films.", "g_per_cm3": 3.11}, "thermal_conductivity": {"method": "Calculated by the harmonic theory of Allen and Feldman, in r²SCAN+rVV10 without spin, by our plane-wave PAW DFT code. That relaxed the cell's atoms again at its volume, to 0.003 eV/Å, and found its force constants by perturbation theory, at 500 eV and Γ. They were interpolated to 4×4×4 wavevectors, with the long-ranged forces of the Born charges. A mode's diffusivity sums its couplings to the others by the heat flux, and we gave that sum's delta function a Gaussian's standard deviation of 1.7 meV, which is four spacings of the lower half of the modes. The modes have Bose–Einstein statistics, and the structure is frozen at every temperature. Anharmonicity, the long free paths of sound waves, any electrons' heat and a film's interfaces are left out.", "known_error": "It usually reads low, and it failed its check on films. For about 55 bulk oxide glasses at room temperature, it gave a median 0.8 of the measured value, and 0.65 to 1.1 for eight in ten. About a quarter of those were measured as diffusivities, which we multiplied by our own heat capacities. For 19 oxide and nitride films the median was 0.8 too, but that range was 0.5 to 1.6, and it predicted the changes between one laboratory's films no better than assuming none. In–Zn and In–Ga–Zn oxides read 0.45 to 0.75, and no oxide of Hf or Zr could be checked. Other temperatures are nearly unchecked, and the cold values can be much lower still, as Si₃N₄'s was at 100 K.", "at_300_k_w_per_m_k": 1.28, "along_x_y_and_z_at_300_k_w_per_m_k": [1.28, 1.34, 1.23], "by_temperature_w_per_m_k": {"100 K": 0.513, "150 K": 0.799, "200 K": 1.01, "250 K": 1.17, "300 K": 1.28, "400 K": 1.43, "500 K": 1.51, "600 K": 1.57}}, "dielectric_response": {"method": "Perturbation theory in r²SCAN+rVV10 by our DFT code, on a shifted 2×2×2 mesh, with the ions' part from the harmonic modes at Γ. One soft mode can dominate that part in a cell.", "known_error": "These weren't themselves checked against measurements. In 356 oxide cells both constants were a median 2% above those of a method in VASP, whose static constant erred by about 25% against measured oxides. That one was 1.6 to 1.8 times too high for five of nine films with much La or Zr, and only 0.4 to 0.6 of the four highest measured constants, those of Nb₂O₅, SrTa₂O₆, LaLuO₃ and a bismuth borate.", "electronic_dielectric_constant": 3.16, "static_dielectric_constant": 8.74, "mean_born_charges_e": {"Al": 2.79, "B": 2.01, "N": -2.1, "O": -1.93, "Zr": 4.51}}, "notes_on_the_results": {"caution": ["In this cell, as last relaxed in r²SCAN+rVV10 by our DFT code, boron has only two neighbours within 2 Å at 2 of 10 sites. The learned potential's fast quench often leaves such atoms, which a real glass needn't have. In r²SCAN+rVV10, cells with them typically have a harmonic mode at 1,800 to 2,100 cm⁻¹, which cells without them lack."]}, "run_times": ["r²SCAN+rVV10 relaxation, perturbation theory with a field and Allen–Feldman sums in our DFT code (97 atoms): 335 s on 16 vCPUs (AMD EPYC)."]}